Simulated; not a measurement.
{"formula": "Tm2Si2O7", "space_group": "P-1", "property": "Bader charges", "method": {"name": "r²SCAN, with Bader's analysis of the density", "program": "our DFT code", "known_error": "In our tests on ten compounds of lanthanides with 4f in the core, our DFT code's charge on the lanthanide was 0.03 to 0.08 e higher than VASP's, and no other element's differed by more."}, "notes": ["Sites are numbered by element in the order of the structure's list, and are given only where an element's atoms differ by 0.05 e or more.", "A Bader charge is not an oxidation state: in a salt it's usually smaller, and in an alloy it also counts how the atoms share the space.", "Our own script averages the atoms' charges, and gives any maximum of the density on a bond between two like atoms of a non-metal or metalloid to those atoms.", "The remaining notes are on the crystal's structure and ground state.", "A real form can lie above another if it is made at high pressure or temperature. DFT can also misrank two forms, as r²SCAN puts rutile above anatase, and hcp Co above bcc.", "Tm is calculated as trivalent, with its 4f electrons held in the core, so their moment and levels are left out. Its PAW file is pslibrary's, regenerated with an added f projector that was set by agreement with VASP.", "Tm's empty 4f level may really lie below the conduction band, and narrow the gap.", "The gap in r²SCAN is usually too narrow, unless a real 4f level lies inside it."], "caution": "The crystal's structure or ground state is in some doubt; see the notes after the results.", "structure": {"cell": {"a": 6.525, "b": 6.55, "c": 11.901, "alpha": 94.32, "beta": 91.5, "gamma": 92.24}, "sites": [["Tm", "2i", 0.0481, 0.327, 0.114], ["Tm", "2i", 0.1168, 0.0901, 0.3558], ["Tm", "2i", 0.3225, 0.827, 0.1113], ["Tm", "2i", 0.3705, 0.2113, 0.6344], ["Si", "2i", 0.1417, 0.6247, 0.377], ["Si", "2i", 0.1576, 0.1484, 0.8856], ["Si", "2i", 0.3785, 0.7217, 0.5941], ["Si", "2i", 0.4878, 0.6637, 0.8255], ["O", "2i", -0.0015, 0.6651, 0.0818], ["O", "2i", 0.0017, 0.9839, 0.8145], ["O", "2i", 0.0408, 0.2272, 0.5812], ["O", "2i", 0.0722, 0.4123, 0.3075], ["O", "2i", 0.2259, 0.9012, 0.6239], ["O", "2i", 0.2297, 0.0827, 0.0074], ["O", "2i", 0.2834, 0.5715, 0.4873], ["O", "2i", 0.2882, 0.7837, 0.3105], ["O", "2i", 0.2984, 0.705, 0.9068], ["O", "2i", 0.3539, 0.2095, 0.8154], ["O", "2i", 0.3509, 0.4884, 0.1238], ["O", "2i", 0.3848, 0.1362, 0.2139], ["O", "2i", 0.402, 0.5604, 0.6938], ["O", "2i", 0.4116, 0.1725, 0.4485]], "relaxed_in": "r²SCAN", "starting_structure": "a measured one from the Crystallography Open Database"}, "values": {"mean_charges_e": {"Tm": 2.29, "Si": 3.32, "O": -1.6}, "charges_of_unlike_sites_e": {"O1": -1.58, "O2": -1.58, "O3": -1.59, "O4": -1.59, "O5": -1.58, "O6": -1.59, "O7": -1.7, "O8": -1.59, "O9": -1.6, "O10": -1.58, "O11": -1.57, "O12": -1.59, "O13": -1.68, "O14": -1.59}, "mean_basin_volumes_Å3": {"Tm": 12.1, "Si": 2.8, "O": 13.8}}, "ground_state": {"method": "r²SCAN", "program": "our DFT code", "energy_above_hull_meV_per_atom": 22, "magnetic_order_without_4f_moments": "none"}, "notes_on_the_results": {"notes": ["The remaining notes are on the crystal's structure and ground state.", "The crystal lies 22 meV per atom above another structure of this formula, a measured one (COD 2239660) in space group C2/m."]}, "run_times": {"this_property": ["Our DFT code, r²SCAN single point with Bader charges (44 atoms, 90 k-points): 53 s on 16 vCPUs (Intel Xeon)."]}}